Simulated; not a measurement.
{"formula": "Ti2RhGa", "space_group": "P4/mmm", "property": "orbital make-up of the electronic states", "method": {"name": "r²SCAN, with Löwdin's projections of the states", "program": "our DFT code", "known_error": "In our tests on 61 crystals, our DFT code and VASP agreed within 0.05 eV on a centre and 1 point on a share nine times in ten, but another choice of orbitals often changes a share by 10 to 60% of itself, and typically moves a centre by 0.1 eV, or by 0.3 for an early metal's d and 0.7 for a metal's p."}, "notes": ["Our DFT code projects the states on free atoms' orbitals, made orthogonal by Löwdin's method, and our own script averages over energy, so counts and shares are approximate.", "A shell's centre is the mean energy of the middle 80% of its filled states, over all its element's atoms, and its marks are the means around their 10% and 90% points. Its count includes its share of the bonds, so a formally empty shell has one too.", "Energies are from the Fermi level, and states are counted down to −12 eV, or −17 for Ti 3d, Ga 4s and Ga 4p. A shell may have gaps between its marks, so its centre is a mean and needn't be a level. Weight in a distant band can pull a mark far out, and the centre too.", "Densities of states are of both spins, and are converged to about 5%, except beside narrow peaks and in dips. Those at the Fermi level are averaged over about 0.1 eV, so beside a steep edge they take in its tail.", "The rest of the states lies in shells that aren't named, such as most elements' outer s, or in no orbital, as between the atoms. Most metals' empty p shells aren't projected on, so their neighbours' counts and shares take in part of that weight.", "The remaining notes are on the crystal's structure and ground state.", "r²SCAN can give a metal moments that are too large, or that the real one lacks, and can choose the wrong order."], "caution": "The crystal's structure or ground state is in some doubt; see the notes after the results.", "structure": {"cell": {"a": 4.019, "c": 3.744}, "sites": [["Ti", "2e", 0, 0.5, 0.5], ["Rh", "1a", 0, 0, 0], ["Ga", "1c", 0.5, 0.5, 0]], "relaxed_in": "r²SCAN", "starting_structure": "a calculated one from the Alexandria database"}, "values": {"filled_shells": {"Ti 3d": {"electrons_per_atom": 2.9, "centre_eV": -1.91, "lower_mark_eV": -4.5, "upper_mark_eV": -0.3}, "Rh 4d": {"electrons_per_atom": 8.3, "centre_eV": -3.04, "lower_mark_eV": -4.3, "upper_mark_eV": -1.3}, "Ga 4s": {"electrons_per_atom": 1.2, "centre_eV": -7.23, "lower_mark_eV": -8.5, "upper_mark_eV": -2.8}, "Ga 4p": {"electrons_per_atom": 2.6, "centre_eV": -3.09, "lower_mark_eV": -5.2, "upper_mark_eV": -0.9}}, "states_at_the_fermi_level_per_eV_per_atom": 0.81, "mean_states_per_eV_per_atom_in_ranges_from_the_fermi_level": {"−1.5 to 0 eV": 0.74, "−0.3 to 0 eV": 0.83, "0 to 0.3 eV": 0.77, "0 to 1.5 eV": 0.91}, "shares_at_the_fermi_level_percent": {"Ti 3d": 63, "Rh 4d": 18, "Ga 4p": 8, "Ga 4s": 2, "the rest": 9}, "states_at_the_fermi_level_per_eV_per_atom_of_its_element": {"Ti 3d": 1.03, "Rh 4d": 0.59, "Ga 4s": 0.058, "Ga 4p": 0.26}}, "ground_state": {"method": "r²SCAN", "program": "our DFT code", "energy_above_hull_meV_per_atom": 67, "magnetic_order": "ferromagnetic", "kind_of_order_is_decided_in_this_method": false}, "notes_on_the_results": {"notes": ["Within 1.5 eV of the Fermi level the density of states, per eV and atom and averaged over about 0.1 eV, is highest (1.23) at the upper end of that range. Within 1.5 eV of the Fermi level it is lowest (0.59) at the lower end of that range.", "The remaining notes are on the crystal's structure and ground state.", "The magnetic order is undecided, since the lowest states are too close to rank with confidence."]}, "run_times": {"this_property": ["Our DFT code, r²SCAN single point with density of states (4 atoms, 810 k-points, 4,608-point k-mesh for the density of states, spin-polarised): 45 s on 4 vCPUs (AMD EPYC)."]}}